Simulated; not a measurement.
{"film": "amorphous In–Hf–Zn oxide (In:Hf:Zn = 3:1:2)", "defect": "one added H", "series": "Added H atoms in amorphous In–Hf–Zn oxide (In:Hf:Zn = 3:1:2), from site to site", "method": "Plane-wave PAW DFT in our DFT code, at the one k-point (¼, ¼, ¼) and at the film's own fixed lattice. r²SCAN found the structures, with the middle of a smooth cutoff at 330 eV in the searches and then at 540 eV. HSE06, DD-PBE0 and HISS are single points at those structures, at 510 eV. DD-PBE0 has 1/ε∞ = 0.251 of exact exchange, by the film's calculated ε∞, and HISS is a double range-separated hybrid. An even number of electrons was relaxed without spin, and then tested for a lower magnetic state in r²SCAN, but in the hybrids only at saddles with a narrow gap. \"HSE06, relaxed\" is no single point, but has each structure converged again in HSE06. At each charge DFT relaxed starting structures about the site, and for a full shell that stayed there a learned potential proposed more. The lowest form at the site was taken, which needn't be the lowest in the cell. Where hops were searched, it then settled, step by step, into any lower minimum that it reaches with its electrons kept, either over less than 0.2 eV or, if that minimum is no hop away, by a way no higher than its lowest hop. Values are for the settled form unless they say otherwise. H was searched throughout one sphere, of radius 3.5 Å about an O, so its forms lie at different places. At +1 it's a hydroxyl. At −1 it was searched as H⁻ on metal, and separately as a hydroxyl beside two electrons that metals trap within 4.2 Å of the H, and a level takes the lower of those in each method unless it says otherwise. That second search mostly began by drawing two metals together as the O between them made way, or by making room for a lone pair on any Sn, Sb or Ge. It had no learned potential, hops or settling, so how fast its form arises is unknown, and charge 0 wasn't started from it. A formation energy has the Fermi level at the conduction edge, counts O from ½O₂ and H from ½H₂ at rest, and has Kumagai and Oba's correction for a charge's images. A level (q/q′) is the Fermi level at which those charges tie. Levels are counted from the same method's conduction edge in the perfect cell, with its atoms at rest, so a negative one is in the gap and a positive one in the band. That edge is at Γ, from a 2×2×2 mesh. Electrons that spread over more than a quarter of the atoms are the band's, and give no value. Atoms' shares and charges, lengths and harmonic wavenumbers are r²SCAN's. A free energy adds the ideal gas and three modes for each atom that comes or goes, and no other change in the film's vibrations or edges. To see whether the glass itself had relaxed, each full shell's form was undone, with any missing O put back in the best of up to 25 holes. A form one hop away wasn't, and may include such a gain. It's the end of one of the lowest few hops, and others may end lower. A metal counts as bonded to O and to H within 2.65 and 2.45 Å for In, 2.75 and 2.45 Å for Hf and 2.5 and 2.25 Å for Zn. A bond to O is broken or made if it passes that by 0.15 Å on both sides. Coordinates are in Å from the O, the vacant site, the H or the middle of two H.", "film's_making": "The film is modelled by 6 cubic and periodic cells of 145 atoms, with no surface and no hydrogen of their own. They're fully oxidised (In at +3, Hf at +4, Zn at +2), so no cation dopes them, and they have no carriers. A learned potential cooled each from a melt, at 30 K/ps from 1,900 to 700 K, at no pressure. Its cations began mixed at random, and cells so small can't show whether they would separate. 1 more of this film's cells was dropped for beginning to crystallise. r²SCAN relaxed the cells to zero pressure, though a cube keeps a shear stress, mostly of 1 to 2 GPa, and aged them: it put a vacancy (neutral, and +2) or a proton at each O, or a hydride beside each metal atom, relaxed, undid that and relaxed again, and kept forms that were over 0.04 eV lower with no O–O or metal–metal bond. A wider search can still find lower ones. A sputtered or ALD film isn't made so, and its structure may differ.", "known_errors": "A random sample of defects was repeated, across some tens of amorphous oxides of In or Sn with various other cations. At the same structures, 34 r²SCAN levels differed in VASP by 0.03 eV, and 70 formation energies by 0.05 (root mean squares; 2 and 4% of the gap). From each method's conduction edge, 136 levels lay on average 0.53 eV higher in r²SCAN than in the RPA with G₀W₀'s edge, and 0.38 higher in HSE06 (20 and 14% of G₀W₀'s gap). DD-PBE0's and HISS's differed from the RPA's by 2 and 4% of it (root mean squares), though their gaps are 19 and 23% wider. None of those was a one-electron level, or that of a hydroxyl's own search. At 16 sites in ten oxides with other cations than In, Ga and Zn, about 50% more starts were added to r²SCAN's search for a hydroxyl at −1. Fourteen kept their energy within 0.05 eV. One came out 0.09 eV higher, and one 0.74 lower, which lowers its level by about a third of r²SCAN's gap. The following tests are of the same methods in amorphous In–Ga–Zn oxides. At 34 sites r²SCAN's search was repeated with twice the effort and another seed. Of their 60 forms, 49 kept their energy within 0.05 eV. Seven came out lower, by up to 0.4 eV (about 30% of r²SCAN's gap), and four higher, by up to 0.75. Forms in five compositions were relaxed again in cells eight times as large, in r²SCAN at the lower cutoff and with no new search. Some bare vacancies then gave their electrons to the band, and fell by 0.4 to 1.5 eV (30% of r²SCAN's gap or more), so the small cell can hold forms that a film wouldn't. They were all three neutral ones whose filled level lay within 0.3 eV of the conduction edge, three of 13 from there to 0.7, and seven of nine at +1 within 0.6, but none of 13 deeper forms. With electrons kept at the defect, 39 levels moved by 0.05 eV (root mean square; 4% of that gap), and 81 formation energies by 0.06, but 20 others, in which more than five atoms move over 0.5 Å, by 0.18 (15%). Those tests were made before the hydroxyl was searched at −1. With about twice the starts its energy stayed within 0.05 eV at 17 of 24 sites, fell at six, by up to 0.3 eV (about 25% of r²SCAN's gap), and rose at one, by 0.4. A site then also starts from the whole cell's other minima, which lowered about one in eight, by a median of 0.3 eV and up to 1.2. Others may be missed by as much. In cells eight times as large, 20 forms with two electrons trapped beside one H were relaxed again too. Five of the nine whose filled level lay over r²SCAN's conduction edge or within 0.3 eV of it gave them to the band, but none of 11 deeper ones. With their electrons kept, their levels moved by 0.05 eV (root mean square; 3% of r²SCAN's gap). With the hydroxyl, 13 r²SCAN levels differed in VASP by 0.02 eV (2% of the gap), and 11 lay on average 0.57 eV over the RPA's, HSE06's 0.36 over, DD-PBE0's 0.04 under and HISS's 0.06 over (19, 12, 1 and 2% of G₀W₀'s gap). The correction for images puts its whole charge at the H, which by a model of two point charges lowers its level by about 0.02 eV.", "lab_check": "Nothing that this method gives for defects in this film has been checked against measurements. Against six measured amorphous oxides with Sn or Mg, HSE06's gaps were on average 31% too narrow, and HISS's and DD-PBE0's 12 and 15% off (root mean squares). What follows is of the same method in oxides of In, Ga and Zn alone. We found no measured thermodynamic level or formation energy of this defect in an amorphous film, so those and their trends with composition are unchecked. r²SCAN and HSE06 make H a shallow donor in crystalline ZnO, In₂O₃ and β-Ga₂O₃, as H or muonium is observed to be, while DD-PBE0 and HISS put its (+1/−1) level 0.3 eV under β-Ga₂O₃'s conduction edge. In dense amorphous InGaZnO₄ each method makes the lowest H⁺ stabler than the lowest H⁻ up to the conduction edge, in all eight cells, and in HSE06 no neutral atom was stable at any of 58 sites, as measured carriers and muons imply. A hydroxyl beside two trapped electrons, which was searched after that check, is stabler than the cell's lowest H⁺ at the edge in one of them in DD-PBE0 and HISS, and in none in r²SCAN or HSE06. With no bar set, H⁻'s filled level there (at the 50 or so sites where it stood out from the valence band) was on average 27% shallower in HSE06 than a measured state that grows with H but may be OH's, and 3 to 6% deeper in HISS and DD-PBE0. Five of hydrogen's harmonic wavenumbers in crystalline ZnO and In₂O₃ were 5.3% from measured ones in r²SCAN (root mean square, with the stretches' anharmonicity taken out), which just misses our bar of 5%. HSE06's gap of amorphous InGaZnO₄ is 21% under measured ones, and DD-PBE0's and HISS's are 8 to 9% over.", "cell": {"atoms": "In30 Hf10 Zn20 O85", "side_Å": 12.29, "film's_density_g/cm³": 7.16}, "site": "cell 3, site 108, an O that was chosen at random, apart from its cell's others", "cell's_gap_eV": {"r²SCAN": 1.62, "HSE06": 2.64, "DD-PBE0": 3.35, "HISS": 3.54, "HSE06, relaxed": 2.7}, "calculated_static_permittivity_in_the_correction": 17.2, "charges": [{"charge": "+1", "starting_structures": "58, of which 15 went to another place or bonding", "hydrogen_is": "a hydroxyl", "hydrogen": [{"nearest_O_Å": 0.969, "next_O_Å": 2.61, "between_those_O_Å": 2.8, "nearest_O's_metals": "Zn at 2.01 Å (4 O), Zn at 2.02 Å (4 O), Zn at 2.09 Å (4 O)", "Bader_charge_e": 0.58}], "from_the_chosen_site_Å": 4.64, "film's_change": {"furthest_move": "O by 0.76 Å", "move_over_0.5_Å": "1 O, 1 In and 1 Zn", "bonds_broken": "1 In–O and 1 Zn–O", "bonds_made": "1 In–O"}, "atoms_within_3.5_Å_xyz": "H 0.00 0.00 0.00; O 0.91 -0.32 0.10; Zn 1.84 1.02 -1.09; Zn 0.81 -2.33 0.04; Zn 1.64 0.36 1.93; O 0.84 2.45 -0.32; O -1.82 0.62 -2.00; O -0.12 -2.27 -1.85; O -0.28 -2.40 1.77; Zn -2.03 -1.47 1.85; In -0.42 -0.45 -3.07; O -2.68 0.40 1.62; Zn -2.31 2.08 0.75; O 0.44 1.59 2.82; O 1.35 0.70 -2.98", "H's_wavenumbers_cm⁻¹": [3693, 866, 756], "formation_energy_eV": {"r²SCAN": -0.68, "HSE06": -0.56, "DD-PBE0": -0.24, "HISS": -0.27, "HSE06, relaxed": -0.54}, "of_which_the_images'_correction_in_r²SCAN_eV": 0.1}, {"charge": "0", "searched_without": "any start from the hydroxyl beside trapped electrons, which with one electron may be a form too, and the lowest", "starting_structures": "2, of which 1 gave electrons to the conduction band", "hydrogen_is": "H on metal", "hydrogen": [{"nearest_O_Å": 2.28, "its_metals": "Zn at 1.70 Å (4 O), Zn at 1.75 Å (3 O)", "Bader_charge_e": -0.21}], "from_the_chosen_site_Å": 2.25, "film's_change": {"furthest_move": "O by 1.29 Å", "move_over_0.5_Å": "5 O, 1 In and 3 Zn", "bonds_broken": "3 In–O and 3 Zn–O", "bonds_made": "3 In–O and 3 Zn–O"}, "formation_energy_eV": {"r²SCAN": 2.15, "HSE06": 2.63, "DD-PBE0": 2.63, "HISS": 2.99, "HSE06, relaxed": 2.56}}, {"charge": "−1", "searched_as": "H⁻ on metal", "starting_structures": "45, of which 7 went to another place or bonding and 6 gave electrons to the conduction band", "hydrogen_is": "H on metal", "hydrogen": [{"nearest_O_Å": 2.527, "its_metals": "Zn at 1.62 Å (2 O), Zn at 1.68 Å (3 O)", "Bader_charge_e": -0.39}], "from_the_chosen_site_Å": 2.45, "film's_change": {"furthest_move": "O by 1.51 Å", "move_over_0.5_Å": "5 O, 4 Zn and 1 In", "bonds_broken": "3 In–O and 6 Zn–O", "bonds_made": "4 In–O and 5 Zn–O"}, "atoms_within_3.5_Å_xyz": "H 0.00 0.00 0.00; Zn -1.52 -0.55 0.08; Zn -0.14 1.60 -0.49; O 2.25 -1.12 0.26; O 1.76 1.91 -0.65; Zn 2.41 0.04 -1.22; O 0.19 -0.53 2.64; O -2.44 0.63 1.24; Zn -0.79 1.12 2.47; O -0.72 1.38 -2.36; O 1.17 -1.20 -2.33; O -2.20 -1.47 -1.45; Zn -0.46 -2.34 -1.94; O 0.11 -3.17 -0.18; Hf 2.20 -0.72 2.28; O 0.71 2.52 1.95; O -1.24 3.05 0.13", "H's_wavenumbers_cm⁻¹": [1589, 1252, 565], "formation_energy_eV": {"r²SCAN": 0.74, "HSE06": 0.72, "DD-PBE0": 0.39, "HISS": 0.46, "HSE06, relaxed": 0.69}, "of_which_the_images'_correction_in_r²SCAN_eV": 0.04}, {"charge": "−1", "searched_as": "a hydroxyl beside two trapped electrons", "starting_structures": "92, of which 3 trapped their charge elsewhere in the film, 52 gave electrons to the conduction band and 10 went to another place or bonding", "hydrogen_is": "a hydroxyl", "hydrogen": [{"nearest_O_Å": 0.982, "next_O_Å": 1.72, "between_those_O_Å": 2.51, "nearest_O's_metals": "Zn at 2.05 Å (5 O), Zn at 2.09 Å (4 O), Hf at 2.29 Å (7 O)", "Bader_charge_e": 0.59}], "trapped_electrons": {"in_a_bond_or_lone_pair_whose_level_is_mixed_with_r²SCAN's_highest_valence_state,_or_lies_under_it": "In with 3 O (and gains 0.61 e), In with 4 O (and gains 0.59 e)", "closest_of_those_metals": "In–In at 2.78 Å, against 3.65 in the perfect film"}, "from_the_chosen_site_Å": 1.69, "film's_change": {"furthest_move": "O by 2.62 Å", "move_over_0.5_Å": "14 O, 4 In, 6 Zn and 1 Hf", "bonds_broken": "12 In–O and 6 Zn–O", "bonds_made": "7 In–O, 3 Hf–O and 9 Zn–O"}, "atoms_within_3.5_Å_xyz": "H 0.00 0.00 0.00; O -0.55 -0.81 -0.05; O 1.67 0.29 0.28; Hf 1.44 -1.87 0.35; Zn -2.29 -0.03 0.72; Zn -1.12 -0.67 -2.06; O 0.58 0.40 -2.42; Zn 1.74 1.54 -1.18; O -0.19 0.71 2.55; Hf 1.79 0.82 2.23; Zn -1.14 2.90 -0.40; O -2.32 1.91 0.93; O -2.86 -0.02 -1.47; O 1.83 -1.29 2.39; O 1.34 -2.60 -1.51; O 0.77 3.23 -0.58; O 0.03 -3.28 1.04", "H's_wavenumbers_cm⁻¹": [3396, 1021, 865], "trapped_electrons'_Kohn–Sham_level_eV": {"HSE06": -1.91, "DD-PBE0": -2.6, "HISS": -2.54, "HSE06, relaxed": -1.99}, "formation_energy_eV": {"r²SCAN": 0.76, "HSE06": 0.73, "DD-PBE0": 0.4, "HISS": 0.76, "HSE06, relaxed": 0.71}, "of_which_the_images'_correction_in_r²SCAN_eV": 0.1, "relaxed_at_+1,_in_r²SCAN_at_the_lower_cutoff": {"over_the_form_given_at_+1_eV": 0.84, "film's_furthest_atom_from_its_first_place_Å": 2.38}}], "level_(+1/−1)_from_the_conduction_edge_eV": {"r²SCAN": 0.71, "HSE06": 0.64, "DD-PBE0": 0.32, "HISS": 0.36, "HSE06, relaxed": 0.61}, "that_level_with_each_form_at_−1_eV": {"searched as H⁻ on metal": {"r²SCAN": 0.71, "HSE06": 0.64, "DD-PBE0": 0.32, "HISS": 0.36, "HSE06, relaxed": 0.61}, "searched as a hydroxyl beside two trapped electrons": {"r²SCAN": 0.72, "HSE06": 0.65, "DD-PBE0": 0.32, "HISS": 0.52, "HSE06, relaxed": 0.62}}, "stable_charge_at_the_conduction_edge,_before_any_hop": {"r²SCAN": "+1", "HSE06": "+1", "DD-PBE0": "+1", "HISS": "+1", "HSE06, relaxed": "+1"}, "those_methods_agree_on_it": true, "notes": ["At charge +1, it settled outside the places or the bonding that were searched, and the values are for where it went.", "In the first form at −1, the film doesn't go back once the defect is undone, but in r²SCAN stays 0.16 eV over where it began.", "In the second form at −1, the film doesn't go back once the defect is undone, but in r²SCAN stays 0.74 eV over where it began."], "note_on_the_runs": "A run of rough relaxations has up to four, with the time of all and the steps of the longest.", "run_times": ["rough r²SCAN relaxations of a search, in our DFT code, 62 runs (145 to 146 atoms): 116 to 2,776 s each on 4 vCPUs (AMD EPYC, AMD EPYC 9755, Intel Xeon).", "relaxations with a learned potential, and not DFT, 2 runs (146 atoms): 7 to 8 s each on one shared H100.", "r²SCAN relaxation and single point, in our DFT code, 7 runs (145 to 146 atoms): 213 to 808 s each on 8 vCPUs (AMD EPYC, AMD EPYC 9755, Intel Xeon).", "single points in HSE06, DD-PBE0, HISS, with the search for lower states, in our DFT code (146 atoms): 890 s on 16 vCPUs (AMD EPYC).", "HSE06 relaxation and single point, in our DFT code (146 atoms): 477 s on 16 vCPUs (AMD EPYC).", "r²SCAN force constants by finite differences, in our DFT code, 3 runs (146 atoms): 269 to 833 s each on 8 vCPUs (AMD EPYC, AMD EPYC 9755, Intel Xeon).", "single points in HSE06, DD-PBE0, HISS, with the search for lower states, in our DFT code, 4 runs (145 to 146 atoms): 42 to 114 s each on one H100.", "HSE06 relaxation and single point, in our DFT code, 4 runs (145 to 146 atoms): 23 to 46 s each on one H100.", "the molecule H₂ in each method, in our DFT code (2 atoms): 128 s on 8 vCPUs (AMD EPYC).", "single points in r²SCAN, HSE06, DD-PBE0, HISS, with the search for lower states, in our DFT code (145 atoms): 148 s on one H100.", "single points in HSE06, with the search for lower states, in our DFT code (145 atoms): 39 s on one H100."]}